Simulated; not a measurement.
{"formula": "BaSr3In4", "space_group": "P4/mmm", "property": "optical response and colour of a metal", "method": {"name": "r²SCAN", "program": "dft", "known_error": "In our tests on 21 metals, its reflectance near 633 nm missed the measured one by 4 percentage points in the median, but by 19 to 28 in copper, TiN and AuAl₂, and in an earlier test by 38 in VN."}, "notes": ["The spectrum is that of independent particles, without local fields or spin–orbit coupling. The free electrons' damping isn't calculated, but taken as 0.1 eV. The transitions between bands are smeared by 0.1 eV, and their lifetimes, which would smooth peaks and dips, are left out.", "A reflectance is a flat surface's at normal incidence, and the colour is that of its mirror reflection in daylight. They and ε are means over polarisations. The film is free-standing and has that mean ε, and the sunlight is AM1.5G. The sphere is far smaller than the wavelength, and a value for a range is a mean over photon energy. The dip is the lowest clear local minimum from 390 to 750 nm, and its place is only rough.", "The lowest plasmon is taken as the first energy at which ε₁ rises through zero with an ε₂ under 2, or under 5 if that zero is sharp. The strongest peak of energy loss can lie far higher. Over 8 eV ε₁ often grazes zero, so the plasmon can be many eV wide, and another zero could have counted. Its energy hasn't been tested against measurement."], "values": {"unscreened_plasma_energy_of_free_electrons_eV": 4.35, "least_unscreened_plasma_energy_over_polarisations_eV": 3.63, "polarisation_of_plasmon_and_onset": "across c", "lowest_plasmon_eV": 9.77, "interband_onset_eV": null, "reflectance_percent": {"450 nm": 63, "550 nm": 57, "633 nm": 59, "650 nm": 60}, "permittivity_at_633_nm": {"ε1": -6.4, "ε2": 12}, "dip_in_reflectance": {"wavelength_nm": 570, "reflectance_percent": 56}, "interband_ε2": {"0.5 eV": 48, "0.75 eV": 32, "1 eV": 19, "1.25 eV": 20, "1.5 eV": 17, "2 eV": 12, "3 eV": 5.0, "5 eV": 4.2}, "plasmonic_quality_−ε1/ε2_at_633_nm": 0.53, "colour_CIELAB": {"L*": 81, "a*": 1, "b*": -5, "C*": 5}, "sunlight_absorbed_by_an_opaque_piece_percent": 35, "daylight_through_a_10_nm_film_percent": 34, "width_of_hyperbolic_range_eV": 0.0, "absorption_of_a_small_sphere_in_water_um2_per_um3": {"400 to 700 nm": 28, "700 to 1350 nm": 6.9}, "mean_interband_ε2_from_800_to_2500_nm": 25}, "structure": {"cell": {"a": 5.833, "c": 8.18}, "sites": [["Ba", "1a", 0, 0, 0], ["Sr", "1b", 0, 0, 0.5], ["Sr", "1c", 0.5, 0.5, 0], ["Sr", "1d", 0.5, 0.5, 0.5], ["In", "4i", 0, 0.5, 0.2692]], "relaxed_in": "r²SCAN", "starting_structure": "a calculated one from the Alexandria database"}, "ground_state": {"method": "r²SCAN", "program": "dft", "energy_above_hull_meV_per_atom": 35, "magnetic_order": "none"}, "notes_on_the_results": {"notes": ["The free electrons' plasma energy is 4.35 eV (4.7 across c and 3.6 along c). The plasmon is given for light polarised across c, where the crystal conducts best. That polarisation's ε₁ first rises through zero at 4.14 eV, but with an ε₂ of 4.0 that is too damped to count as a plasmon. With such a loss a zero counts only if its width is under a fifth of its energy, and this one's width is 3.12 eV. The lowest zero that is sharp, or has little loss, is the plasmon at 9.77 eV.", "Up to 8 eV, the mean ε₂ of the transitions between bands has local peaks of 5.0 at 4.3 eV and 2.2 at 7.2 eV. For light polarised across c, the ε₂ of the transitions between bands is already over 1 at 0.3 eV, the lowest energy that is looked at, so no onset is given. A clear window, in which it stays under 1 just above the plasmon, is looked for only where the plasmon lies under 5 eV.", "At 633 nm, depending on the polarisation, it reflects 60% across c and 55% along c, a contrast of 5 points.", "Between 0.5 and 5 eV, a small sphere of it in water absorbs with its most prominent peak at 3.53 eV, where its cross-section for each volume is 103 μm² per μm³ and ε is −2.6 + 3.4i for the polarisation that absorbs most. The sphere's plasmon needs ε₁ near −3.5 and a small ε₂.", "From 4.15 eV to 4.21 eV, ε₁ is negative for one polarisation and positive for another. But to count as hyperbolic it has to be larger in size than ε₂ in both, and no such range is 0.05 eV wide. Within that stretch it comes nearest at 4.20 eV, where ε is 0.06 + 4.5i across c and −0.95 + 4.6i along c."]}, "run_times": {"this_property": ["r²SCAN single point with independent-particle optics (8 atoms, 216 k-points, 142 bands, k·p interpolation between the k-points): 1.8 min on 4 vCPUs (AMD EPYC)."]}}